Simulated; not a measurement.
{"formula": "NiS2", "space_group": "Pa-3", "property": "band gap and magnetic moments under pressure", "method": {"name": "r²SCAN, from cells of slightly less and more volume with the shape and atoms relaxed, at 0 K", "program": "dft", "known_error": "In our tests of r²SCAN on nine mostly stiff crystals without moments, the gap's dE/d ln V was on average 1.0 eV from the measured one and its dE/dP 7 meV per GPa, though a soft crystal's error per GPa can be many times that, and those tests say nothing of a magnet's slopes."}, "notes": ["The remaining notes are on the crystal's structure and ground state.", "r²SCAN's large moments can open a gap in a chalcogenide or pnictide of Fe, Co or Ni that is really a metal, as FeSe is, though a real gap may also be over twice as wide.", "r²SCAN can choose the wrong magnetic order, or give one to a crystal that really has none."], "caution": "The crystal's structure or ground state is in some doubt; see the notes after the results.", "structure": {"cell": {"a": 5.695}, "sites": [["Ni", "4a", 0, 0, 0], ["S", "8c", 0.3953, 0.3953, 0.3953]], "relaxed_in": "r²SCAN", "starting_structure": "a measured one from the Crystallography Open Database"}, "values": {"gap_slope_with_pressure_meV_per_GPa": -27.9, "gap_slope_with_log_volume_eV": 2.62, "least_direct_gap_slope_with_log_volume_eV": 2.15, "log_moment_slope_with_log_volume": 0.42, "hydrostatic_bulk_modulus_GPa": 93.8}, "measured": ["Measured: bulk modulus 109 GPa (vaesite, linear P-V fit to 4 GPa, static compression).", "Measured: bulk modulus 109 GPa (vaesite, isothermal, linear P-V fit to 4 GPa, static compression)."], "ground_state": {"method": "r²SCAN", "program": "dft", "energy_above_hull_meV_per_atom": 0, "band_gap_eV": 0.55, "magnetic_order": "antiferromagnetic"}, "notes_on_the_results": {"notes": ["With 2% less and more volume (steps of 0.02 in ln V), and the shape and atoms relaxed, in the same magnetic order, the pressure changes by +1.96 and −1.79 GPa, which is a bulk modulus of 93.8 GPa.", "The r²SCAN gap changes by −54 meV when squeezed and by +51 meV when stretched, so dE/d ln V is 2.62 eV and dE/dP is −27.9 meV per GPa.", "The least direct gap changes by −45 meV when squeezed and by +41 meV when stretched, so its dE/d ln V is 2.15 eV and its dE/dP is −22.9 meV per GPa.", "The integral of the spin density's size, which is 0.56 μB per atom, changes by −0.88% when squeezed and by +0.80% when stretched, so d ln m/d ln V is 0.42.", "The remaining notes are on the crystal's structure and ground state.", "Learned potentials relaxed some other structures of this formula and put them higher, and DFT didn't calculate them, so one may still be lower."]}, "run_times": {"this_property": ["r²SCAN relaxation in a fixed cell, 5 runs (24 atoms, 5×5×5 k-mesh, spin-polarised): from 19 s to 34 s (both of those: 2 steps) on 16 vCPUs (AMD EPYC), summing to 2.1 min.", "r²SCAN single point with band energies, 3 runs (24 atoms, 5×5×5 k-mesh, bands at 15 k-points, spin-polarised): 12 to 16 s each on 16 vCPUs (AMD EPYC), summing to 43 s.", "Together these used 45 vCPU-minutes."]}}